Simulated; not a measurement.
{"formula": "ZrCu4In", "space_group": "F-43m", "property": "optical response and colour of a metal", "method": {"name": "r²SCAN", "program": "dft", "known_error": "In our tests on 21 metals, its reflectance near 633 nm missed the measured one by 4 percentage points in the median, but by 19 to 28 in copper, TiN and AuAl₂, and in an earlier test by 38 in VN."}, "notes": ["The spectrum is that of independent particles, without local fields or spin–orbit coupling. The free electrons' damping isn't calculated, but taken as 0.1 eV. The transitions between bands are smeared by 0.1 eV, and their lifetimes, which would smooth peaks and dips, are left out.", "A reflectance is a flat surface's at normal incidence, and the colour is that of its mirror reflection in daylight. They and ε are means over polarisations. The film is free-standing and has that mean ε, and the sunlight is AM1.5G. The sphere is far smaller than the wavelength, and a value for a range is a mean over photon energy.", "r²SCAN puts the filled d bands of Cu too high, so any transitions from them begin too low, in a true metal by some tenths of an eV.", "The lowest plasmon is taken as the first energy at which ε₁ rises through zero with an ε₂ under 2, or under 5 if that zero is sharp. The strongest peak of energy loss can lie far higher. Over 8 eV ε₁ often grazes zero, so the plasmon can be many eV wide, and another zero could have counted. Its energy hasn't been tested against measurement."], "values": {"unscreened_plasma_energy_of_free_electrons_eV": 3.8, "lowest_plasmon_eV": 13.8, "interband_onset_eV": null, "reflectance_percent": {"450 nm": 57, "550 nm": 70, "633 nm": 71, "650 nm": 71}, "permittivity_at_633_nm": {"ε1": -17, "ε2": 34}, "interband_ε2": {"0.5 eV": 17, "0.75 eV": 8.2, "1 eV": 26, "1.25 eV": 71, "1.5 eV": 53, "2 eV": 31, "3 eV": 11, "5 eV": 12}, "plasmonic_quality_−ε1/ε2_at_633_nm": 0.5, "colour_CIELAB": {"L*": 86, "a*": -1, "b*": 10, "C*": 10}, "sunlight_absorbed_by_an_opaque_piece_percent": 36, "daylight_through_a_10_nm_film_percent": 19, "absorption_of_a_small_sphere_in_water_um2_per_um3": {"400 to 700 nm": 16, "700 to 1350 nm": 2.2}, "mean_interband_ε2_from_800_to_2500_nm": 36}, "structure": {"cell": {"a": 7.041}, "sites": [["Zr", "4a", 0, 0, 0], ["Cu", "16e", 0.6253, 0.6253, 0.6253], ["In", "4c", 0.25, 0.25, 0.25]], "relaxed_in": "r²SCAN", "starting_structure": "a calculated one from the Alexandria database"}, "ground_state": {"method": "r²SCAN", "program": "dft", "energy_above_hull_meV_per_atom": 27, "magnetic_order": "none"}, "notes_on_the_results": {"notes": ["The mean ε₁ first rises through zero at 0.62 eV, but with an ε₂ of 14 that is too damped to count as a plasmon. The lowest zero that is sharp, or has little loss, is the plasmon at 13.80 eV.", "Up to 8 eV, the mean ε₂ of the transitions between bands has local peaks of 71 at 1.3 eV and 12 at 5.0 eV. It is already over 1 at 0.3 eV, the lowest energy that is looked at, so no onset is given. A clear window, in which it stays under 1 just above the plasmon, is looked for only where the plasmon lies under 5 eV.", "Between 0.5 and 5 eV, a small sphere of it in water absorbs with its most prominent peak at 4.16 eV, where its cross-section for each volume is 52 μm² per μm³ and ε is −1.8 + 8.2i. The sphere's plasmon needs ε₁ near −3.5 and a small ε₂."]}, "run_times": {"this_property": ["r²SCAN single point with independent-particle optics (6 atoms, 9×9×9 k-mesh, 85 bands, k·p interpolation between the k-points): 32 s on 4 vCPUs (AMD EPYC)."]}}